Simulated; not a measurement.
{"formula": "Sr2Ni12Ge7", "space_group": "P-6", "property": "relaxed structure and formation energy", "method": {"name": "r²SCAN", "program": "dft", "known_error": "On alloys and other crystals with few anions or none in our tests, it missed measured formation enthalpies by 0.05 eV per atom and volumes by 1.5% on average. Its competing phases and elements may have used any of our builds. Put on one zero, their energies agreed within 0.13 meV per atom in nine of ten, but about one magnetic run in fifty ended in another state."}, "notes": ["A learned potential took the relaxation's first steps, and DFT finished it. No distortion of lower symmetry was looked for, except any that an order of spins or orbitals brings, so the crystal may be unstable against one.", "The hull is built from a list of measured and predicted phases of these elements, in the same method. Most of those were relaxed by a learned potential and then loosely by DFT, which in a few left the potential's cell as it was.", "In our tests the cohesive energies of 22 transition metals missed by 0.4 eV per atom on average, and a compound carries its elements' errors in proportion.", "The states at the Fermi level are averaged over about 0.1 eV.", "A label such as Sr1 counts that element's sites, in the structure's order.", "The formation energy is relative to fcc Sr (ferromagnetic in r²SCAN, unlike the real metal; the moments lower that metal by about 8 meV per Sr atom), ferromagnetic fcc Ni and diamond Ge.", "Our list of phases has no other structure of this formula, so none was compared."], "values": {"formation_energy_eV_per_atom": -0.335, "energy_above_hull_meV_per_atom": 69, "cohesive_energy_eV_per_atom": 4.46, "band_gap_eV": 0.0, "states_at_fermi_level_per_eV_per_atom": 0.63, "unenhanced_sommerfeld_coefficient_mJ_per_K2_per_mol_of_atoms": 1.49, "density_g_per_cm3": 7.83, "volume_Å3_per_atom": 14.01, "magnetic_order": "none", "dimensions_of_bonding": 3, "is_polar": false, "nearest_neighbours_Å": {"Ni–Ge": 2.28, "Sr–Ge": 3.09, "Sr–Ni": 3.09}, "neighbours": {"Sr1": "6 Ge at 3.10 Å, 12 Ni (3 at 3.16, 3 at 3.17 and 6 at 3.18 Å) and 2 Sr at 3.84 Å", "Sr2": "9 Ni (6 at 3.09 and 3 at 3.29 Å) and 6 Ge at 3.09 Å", "Ni1": "4 Ge (2 at 2.34, 1 at 2.40 and 1 at 2.45 Å), 3 Ni (1 at 2.58 and 2 at 2.69 Å) and 3 Sr (2 at 3.09 and 1 at 3.17 Å)", "Ni2": "4 Ge (1 at 2.28, 1 at 2.34 and 2 at 2.37 Å), 7 Ni at 2.58 to 2.81 Å and 1 Sr at 3.16 Å", "Ni3": "4 Ge (2 at 2.43, 1 at 2.47 and 1 at 2.50 Å), 5 Ni (1 at 2.60, 2 at 2.65 and 2 at 2.69 Å) and 3 Sr (2 at 3.18 and 1 at 3.29 Å)", "Ni4": "5 Ge (1 at 2.42, 2 at 2.49 and 2 at 2.55 Å) and 7 Ni at 2.60 to 2.81 Å", "Ge1": "9 Ni (3 at 2.28 and 6 at 2.49 Å)", "Ge2": "7 Ni at 2.34 to 2.55 Å and 2 Sr at 3.09 Å", "Ge3": "7 Ni at 2.34 to 2.50 Å and 2 Sr at 3.10 Å [1 more Sr at 3.72 Å]"}, "shortest_distances_of_other_pairs_Å": {"Ge–Ge": 3.18}, "lowest_mixture_of_other_formulas": [{"formula": "SrNi5Ge3", "space_group": "Cmcm", "share_of_atoms": 0.857, "formation_energy_eV_per_atom": -0.428, "structure_is_from": "Alexandria"}, {"formula": "Ni5Ge3", "space_group": "C2/c", "share_of_atoms": 0.095, "formation_energy_eV_per_atom": -0.27, "structure_is_from": "the Materials Project"}, {"formula": "Ni3Ge", "space_group": "Pm-3m", "share_of_atoms": 0.048, "formation_energy_eV_per_atom": -0.244, "structure_is_from": "the Materials Project"}], "energy_above_that_mixture_meV_per_atom": 69}, "structure": {"cell": {"a": 9.408, "c": 3.839}, "sites": [["Sr", "1a", 0, 0, 0], ["Sr", "1d", "1/3", "2/3", 0.5], ["Ni", "3j", 0.1201, 0.3807, 0], ["Ni", "3j", 0.3874, 0.1942, 0], ["Ni", "3k", 0.0301, 0.7463, 0.5], ["Ni", "3k", 0.5653, 0.1386, 0.5], ["Ge", "1e", "2/3", "1/3", 0], ["Ge", "3j", 0.0479, 0.5973, 0], ["Ge", "3k", 0.2711, 0.0268, 0.5]], "relaxed_in": "r²SCAN", "before_relaxation": {"source": "a calculated one from the Alexandria database", "space_group": "P-6", "cell": {"a": 9.495, "c": 3.882}, "sites": [["Sr", "1a", 0, 0, 0], ["Sr", "1d", "1/3", "2/3", 0.5], ["Ni", "3j", 0.1217, 0.3801, 0], ["Ni", "3j", 0.3864, 0.1943, 0], ["Ni", "3k", 0.0301, 0.7461, 0.5], ["Ni", "3k", 0.5665, 0.1393, 0.5], ["Ge", "1e", "2/3", "1/3", 0], ["Ge", "3j", 0.0482, 0.5945, 0], ["Ge", "3k", 0.2706, 0.0264, 0.5]]}}, "notes_on_the_results": {"notes": ["No lower state came from starting with parallel or opposed spins."]}, "run_times": {"relaxation_and_ground_state": ["The learned potential PET-OMat, first guess at the structure, which DFT may not use (21 atoms): 7 s on 4 vCPUs (Intel Xeon).", "r²SCAN single point, 3 runs (21 atoms): from 23 s (160 k-points, light settings) to 58 s (54 k-points, spin-polarised) on 4 vCPUs (Intel Xeon), summing to 1.8 min.", "r²SCAN single point, 10 runs: from 10 s to 84 s (both of those: 21 atoms, 144 k-points, spin-polarised, light settings) on 16 vCPUs, summing to 7.6 min.", "r²SCAN relaxation (21 atoms, 160 k-points, 5 steps): 50 s on 16 vCPUs (Intel Xeon).", "r²SCAN single point with band energies (21 atoms, 250 k-points, bands at 113 k-points): 75 s on 16 vCPUs (Intel Xeon).", "Together these used 2.7 vCPU-hours."]}}